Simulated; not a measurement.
{"formula": "BaTeF6", "space_group": "Fdd2", "property": "core-level binding energy in X-ray photoemission", "of": {"line": "Ba 3d5/2"}, "method": {"name": "HSE06 without the valence electrons' spin–orbit coupling, with a core electron taken out of one atom in a supercell of 32 atoms, and the valence electrons relaxed (ΔSCF)", "program": "dft", "known_error": "In our tests without moments, this calculation in HSE06 put 15 measured lines of elements past Ti too low by 0.4 to 2.8 eV, and in our runs it put the 3d lines of Ba and Cs about 5 eV below estimates that add r²SCAN's shift to the metal's measured line, so only differences between one element's crystals should be set against measurements."}, "notes": ["The hole leaves the supercell charged. The DFT code adds 1.06 eV for its periodic images, with the electrons' permittivity of 2.4 to 2.5 that it gives in r²SCAN.", "Counted from the valence band's top, an energy tells as much of that top as of the atom's charge, and a spectrum that is counted from the Fermi level would lie higher.", "The energies are the calculation's own, with no measured line to set their scale. In the supercell, the DFT code's search for a lower state of the electrons was off. Satellites, vibrations and surfaces are left out.", "The remaining notes are on the crystal's structure and ground state.", "The gap of a halide in r²SCAN is typically 25 to 35% too narrow, by our tests.", "With spin–orbit coupling a gap in r²SCAN is usually too narrow, so it needn't be nearer the real one than the gap without."], "caution": "The crystal's structure or ground state is in some doubt; see the notes after the results.", "values": {"binding_energy_from_the_valence_band_top_eV": 772.43, "counted_from": "the valence band's top"}, "structure": {"cell": {"a": 15.105, "b": 15.254, "c": 8.956}, "sites": [["Ba", "16b", 0.0766, 0.116, 0], ["Te", "16b", 0.1061, 0.1433, 0.5613], ["F", "16b", 0.0053, 0.1584, 0.7067], ["F", "16b", 0.0186, 0.3932, 0.7512], ["F", "16b", 0.0848, 0.2657, 0.4949], ["F", "16b", 0.0831, 0.4482, 0.4594], ["F", "16b", 0.0901, 0.4572, 0.9697], ["F", "16b", 0.1096, 0.2992, 0.9553]], "relaxed_in": "r²SCAN", "starting_structure": "a measured one from the Crystallography Open Database"}, "ground_state": {"method": "r²SCAN", "program": "dft", "energy_above_hull_meV_per_atom": 0, "magnetic_order": "none"}, "notes_on_the_results": {"notes": ["The same calculation in plain r²SCAN gives 776.21 eV. Part of that difference is the core's own, and alike in all of the element's crystals.", "The remaining notes are on the crystal's structure and ground state.", "The ground state's band edges weren't searched for again with spin–orbit coupling, so its gap with that may be too wide."]}, "run_times": {"this_property": ["HSE06 single point (32 atoms, 2×2×2 k-mesh): 23 s on 16 vCPUs (AMD EPYC).", "r²SCAN DFPT permittivity and Born charges with their ground state (32 atoms, 3×3×3 k-mesh, further k-points of its own for the field's response): 33 s on 16 vCPUs (AMD EPYC).", "pydefect, image-charge correction: 2 s on 4 vCPUs (Intel Xeon).", "HSE06 ΔSCF core-level binding energy from a ground state and a spin-polarised core-hole run (32 atoms, 2×2×2 k-mesh): 9.8 min on 16 vCPUs (AMD EPYC).", "r²SCAN single point (32 atoms, 2×2×2 k-mesh): 14 s on 4 vCPUs (AMD EPYC).", "r²SCAN ΔSCF core-level binding energy from a ground state and a spin-polarised core-hole run (32 atoms, 2×2×2 k-mesh): 31 s on 16 vCPUs (AMD EPYC).", "Together these used 3.0 vCPU-hours."]}}